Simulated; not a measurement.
{"formula": "Ca2Au3In5", "space_group": "Cmc2_1", "property": "plasma frequency and Fermi velocity", "method": {"name": "r²SCAN", "program": "The DFT code and BoltzTraP2 26.3.1", "known_error": "In our tests on 28 metals, its plasma frequencies missed the measured ones by 13% in the median and were mostly too high, most of all in the magnets Fe and FeSn, at 1.7 and 2.6 times the measured."}, "notes": ["BoltzTraP2 interpolated the bands from 1480 irreducible k-points. The sums over the Fermi surface are at 300 K, without spin–orbit coupling. The plasma frequency is Drude's, unscreened. All electrons are taken to have one mean free path λ, which isn't calculated. Correlations that make electrons heavier are left out."], "values": {"plasma_frequency_eV": 3.96, "rms_fermi_velocity_1e5_m_per_s": 5.85, "resistivity_times_mean_free_path_1e-16_ohm_m2": 19.7, "lowest_plasma_frequency_eV": 2.59, "highest_plasma_frequency_eV": 5.02, "resistivity_times_mean_free_path_along_best_axis_1e-16_ohm_m2": 12.8, "resistivity_times_mean_free_path_along_worst_axis_1e-16_ohm_m2": 43.7}, "structure": {"cell": {"a": 4.584, "b": 27.099, "c": 7.482}, "sites": [["Ca", "4a", 0, 0.0202, 0], ["Ca", "4a", 0, 0.3235, 0.0708], ["Au", "4a", 0, 0.11, 0.7533], ["Au", "4a", 0, 0.2735, 0.574], ["Au", "4a", 0, 0.4553, 0.7853], ["In", "4a", 0, 0.0997, 0.3652], ["In", "4a", 0, 0.2063, 0.2779], ["In", "4a", 0, 0.2074, 0.867], ["In", "4a", 0, 0.3781, 0.5186], ["In", "4a", 0, 0.4464, 0.1705]], "relaxed_in": "r²SCAN", "starting_structure": "a calculated one from the Alexandria database"}, "ground_state": {"method": "r²SCAN", "program": "dft", "energy_above_hull_meV_per_atom": 0, "magnetic_order": "none"}, "notes_on_the_results": {"notes": ["The plasma frequency is 5.02 eV along a, 3.88 along c and 2.59 along b, with a root mean square of 3.96. On their own k-mesh, these sums have 0.41 states per eV and atom at the Fermi level.", "The resistivity times λ is 12.8 × 10⁻¹⁶ Ω m² along a, 19.4 along c and 43.7 along b, with a harmonic mean of 19.7."]}, "run_times": {"this_property": ["r²SCAN single point with band energies, 10 runs (20 atoms, 120 k-points): from 27 s (bands at 43 k-points) to 2.9 min (bands at 740 k-points) on 16 vCPUs, summing to 22 min.", "BoltzTraP2, band interpolation and Boltzmann transport, 5 runs (20 atoms): from 3 s (10 bands, 43 irreducible k-points) to 15 s (11 bands, 1,480 irreducible k-points) on 4 vCPUs (AMD EPYC), summing to 33 s.", "Together these used 5.9 vCPU-hours."]}}